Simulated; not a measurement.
{"formula": "Ca3Ni2Ge8", "space_group": "Cmmm", "property": "optical response and colour of a metal", "method": {"name": "r²SCAN", "program": "dft", "known_error": "In our tests on 21 metals, its reflectance near 633 nm missed the measured one by 4 percentage points in the median, but by 19 to 28 in copper, TiN and AuAl₂, and in an earlier test by 38 in VN."}, "notes": ["The spectrum is that of independent particles, without local fields or spin–orbit coupling. The free electrons' damping isn't calculated, but taken as 0.1 eV. The transitions between bands are smeared by 0.1 eV, and their lifetimes, which would smooth peaks and dips, are left out.", "A reflectance is a flat surface's at normal incidence, and the colour is that of its mirror reflection in daylight. They and ε are means over polarisations. The film is free-standing and has that mean ε, and the sunlight is AM1.5G. The sphere is far smaller than the wavelength, and a value for a range is a mean over photon energy.", "The lowest plasmon is taken as the first energy at which ε₁ rises through zero with an ε₂ under 2, or under 5 if that zero is sharp. The strongest peak of energy loss can lie far higher. Over 8 eV ε₁ often grazes zero, so the plasmon can be many eV wide, and another zero could have counted. Its energy hasn't been tested against measurement."], "values": {"unscreened_plasma_energy_of_free_electrons_eV": 4.17, "least_unscreened_plasma_energy_over_polarisations_eV": 2.17, "polarisation_of_plasmon_and_onset": "along c", "lowest_plasmon_eV": 15.28, "interband_onset_eV": null, "reflectance_percent": {"450 nm": 57, "550 nm": 56, "633 nm": 58, "650 nm": 58}, "permittivity_at_633_nm": {"ε1": -2.2, "ε2": 24}, "interband_ε2": {"0.5 eV": 64, "0.75 eV": 31, "1 eV": 22, "1.25 eV": 21, "1.5 eV": 25, "2 eV": 23, "3 eV": 14, "5 eV": 8.2}, "plasmonic_quality_−ε1/ε2_at_633_nm": 0.09, "colour_CIELAB": {"L*": 80, "a*": 1, "b*": 0, "C*": 1}, "sunlight_absorbed_by_an_opaque_piece_percent": 40, "daylight_through_a_10_nm_film_percent": 21, "width_of_hyperbolic_range_eV": 0.0, "absorption_of_a_small_sphere_in_water_um2_per_um3": {"400 to 700 nm": 14, "700 to 1350 nm": 5.5}, "mean_interband_ε2_from_800_to_2500_nm": 28}, "structure": {"cell": {"a": 4.191, "b": 27.3, "c": 4.403}, "sites": [["Ca", "2a", 0, 0, 0], ["Ca", "4j", 0, 0.3108, 0.5], ["Ni", "4i", 0, 0.1368, 0], ["Ge", "4i", 0, 0.2227, 0], ["Ge", "4i", 0, 0.402, 0], ["Ge", "4j", 0, 0.1021, 0.5], ["Ge", "4j", 0, 0.4554, 0.5]], "relaxed_in": "r²SCAN", "starting_structure": "a calculated one, made by putting other elements into a structure from the Materials Project or the Crystallography Open Database and relaxing it with the learned potential PET-OMat"}, "ground_state": {"method": "r²SCAN", "program": "dft", "energy_above_hull_meV_per_atom": 76, "magnetic_order": "none"}, "notes_on_the_results": {"notes": ["The free electrons' plasma energy is 4.17 eV (4.5 along a, 2.2 along b and 5.2 along c). The plasmon is given for light polarised along c, where the crystal conducts best. That polarisation's ε₁ first rises through zero at 1.44 eV, but with an ε₂ of 20 that is too damped to count as a plasmon. The lowest zero that is sharp, or has little loss, is the plasmon at 15.28 eV.", "Up to 8 eV, the mean ε₂ of the transitions between bands has a local peak of 27 at 1.7 eV. For light polarised along c, the ε₂ of the transitions between bands is already over 1 at 0.3 eV, the lowest energy that is looked at, so no onset is given. A clear window, in which it stays under 1 just above the plasmon, is looked for only where the plasmon lies under 5 eV.", "At 633 nm, by axis, ε is 2.3 + 21i along a, −6.7 + 30i along b and −2.3 + 22i along c. Depending on the polarisation, it reflects 53% along a, 64% along b and 57% along c, a contrast of 11 points.", "The absorption of a small sphere of it in water has no strong, clear peak between 0.5 and 5 eV, but rises to 66 μm² per μm³ by 5 eV. The sphere's plasmon needs ε₁ near −3.5 and a small ε₂.", "From 0.3 eV, the lowest energy that is looked at, to 1.43 eV, ε₁ is negative for one polarisation and positive for another, and that is the widest of several such stretches. But to count as hyperbolic it has to be larger in size than ε₂ in both, and no such range is 0.05 eV wide. Within that stretch it comes nearest at 1.19 eV, where ε is −7.7 + 19i along a, 13 + 30i along b and −7.3 + 16i along c."]}, "run_times": {"this_property": ["r²SCAN single point with independent-particle optics (13 atoms, 384 k-points, 192-point k-mesh for the optics, 188 bands, k·p interpolation between the k-points): 89 s on 16 vCPUs (AMD EPYC)."]}}